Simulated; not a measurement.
{"formula": "Li4AuTl3", "space_group": "P4/mmm", "property": "plasma frequency and Fermi velocity", "method": {"name": "r²SCAN", "program": "The DFT code and BoltzTraP2 26.3.1", "known_error": "In our tests on 28 metals, its plasma frequencies missed the measured ones by 13% in the median and were mostly too high, most of all in the magnets Fe and FeSn, at 1.7 and 2.6 times the measured."}, "notes": ["BoltzTraP2 interpolated the bands from 330 irreducible k-points. The sums over the Fermi surface are at 300 K, without spin–orbit coupling. The plasma frequency is Drude's, unscreened. All electrons are taken to have one mean free path λ, which isn't calculated. Correlations that make electrons heavier are left out."], "values": {"plasma_frequency_eV": 7.51, "rms_fermi_velocity_1e5_m_per_s": 11.5, "resistivity_times_mean_free_path_1e-16_ohm_m2": 10.6, "lowest_plasma_frequency_eV": 7.1, "highest_plasma_frequency_eV": 7.71, "resistivity_times_mean_free_path_along_best_axis_1e-16_ohm_m2": 9.97, "resistivity_times_mean_free_path_along_worst_axis_1e-16_ohm_m2": 12.3}, "structure": {"cell": {"a": 3.361, "c": 13.443}, "sites": [["Li", "2g", 0, 0, 0.1009], ["Li", "2g", 0, 0, 0.3649], ["Au", "1c", 0.5, 0.5, 0], ["Tl", "1d", 0.5, 0.5, 0.5], ["Tl", "2h", 0.5, 0.5, 0.2315]], "relaxed_in": "r²SCAN", "starting_structure": "a calculated one from the Alexandria database"}, "ground_state": {"method": "r²SCAN", "program": "dft", "energy_above_hull_meV_per_atom": 0, "magnetic_order": "none"}, "notes_on_the_results": {"notes": ["The plasma frequency is 7.71 eV in the ab plane and 7.10 along c, with a root mean square of 7.51. On their own k-mesh, these sums have 0.31 states per eV and atom at the Fermi level.", "The resistivity times λ is 9.97 × 10⁻¹⁶ Ω m² in the ab plane and 12.3 along c, with a harmonic mean of 10.6."]}, "run_times": {"this_property": ["r²SCAN single point with band energies, 2 runs (8 atoms, 256 k-points): 12 s (bands at 63 k-points) and 13 s (bands at 144 k-points) on 4 vCPUs (Intel Xeon).", "r²SCAN single point with band energies, 3 runs (8 atoms, 256 k-points): from 6 s (bands at 330 k-points) to 23 s (bands at 320 k-points) on 16 vCPUs (Intel Xeon), summing to 36 s.", "BoltzTraP2, band interpolation and Boltzmann transport, 3 runs (8 atoms, 6 bands): from 13 s (63 irreducible k-points) to 14 s (144 irreducible k-points) on 4 vCPUs (AMD EPYC), summing to 40 s.", "Together these used 14 vCPU-minutes."]}}